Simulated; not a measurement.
{"formula": "RbBeF3", "space_group": "P2_12_12_1", "property": "effective masses", "method": {"name": "r²SCAN without spin–orbit coupling or phonons, as the bare bands' conductivity masses, averaged over each edge's carriers at 300 K", "program": "The DFT code and BoltzTraP2 26.3.1", "known_error": "We have no test on bands as narrow as its holes', whose masses depend strongly on the functional, and whose real carriers often hop as small polarons, while in our tests the electrons' masses of 12 semiconductors were 8% off HSE06's."}, "notes": ["A carrier's mass is the harmonic mean over directions.", "The distance to the next band is the least at one k-point, among the states within 0.1 eV of the edge.", "Coordinates of k are in the reciprocal axes of the conventional cell.", "The remaining notes are on the crystal's structure and ground state.", "The gap of a halide in r²SCAN is typically 25 to 35% too narrow, by our tests."], "values": {"electron_mass_mₑ": 0.58, "electron_masses_by_direction_mₑ": {"along c": 0.54, "along b": 0.59, "along a": 0.6}, "electron_density_of_states_mass_mₑ": 0.58, "effective_density_of_conduction_states_at_300_K_per_cm3": 1.1e+19, "conduction_bottom_at": "Γ", "distance_to_the_next_conduction_band_eV": 0.88, "hole_mass_mₑ": 15, "hole_masses_by_direction_mₑ": {"along b": 9.6, "along a": 17, "along c": 28}, "hole_density_of_states_mass_mₑ": 19, "effective_density_of_valence_states_at_300_K_per_cm3": 2e+21, "valence_top_at": "near k = (0.4, 0, 0)", "distance_to_the_next_valence_band_eV": 0.0}, "structure": {"cell": {"a": 4.612, "b": 5.71, "c": 12.288}, "sites": [["Rb", "4a", 0.2285, 0.1934, 0.3577], ["Be", "4a", 0.1679, 0.7869, 0.57], ["F", "4a", 0.1705, 0.2761, 0.9593], ["F", "4a", 0.2312, 0.6016, 0.6546], ["F", "4a", 0.237, 0.0366, 0.6018]], "relaxed_in": "r²SCAN", "starting_structure": "a calculated one from the Materials Cloud three-dimensional crystals database, as copied in the data set Massive Atomic Diversity"}, "ground_state": {"method": "r²SCAN", "program": "dft", "energy_above_hull_meV_per_atom": 0, "magnetic_order": "none"}, "run_times": {"this_property": ["r²SCAN single point with band energies, 5 runs (20 atoms, 36 k-points): from 11 s (bands at 42 k-points) to 56 s (bands at 320 k-points) on 16 vCPUs (AMD EPYC), summing to 2.3 min.", "r²SCAN single point with band energies, 2 runs (20 atoms, 36 k-points): 14 s (bands at 1 k-point) and 22 s (bands at 26 k-points) on 4 vCPUs (AMD EPYC).", "BoltzTraP2, band interpolation and Boltzmann transport (20 atoms, 14 bands, 279 irreducible k-points): 18 s on 4 vCPUs (AMD EPYC).", "Together these used 40 vCPU-minutes."]}}